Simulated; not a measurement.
{"formula": "AgCd2InS4", "space_group": "I-42m", "property": "point defect", "of": {"defect": "S vacancy"}, "method": {"name": "HSE06 supercell at one k-point, with the atoms held where r²SCAN+rVV10 left them after a search in PBEsol, and corrected for its size", "program": "VASP 6.6.1, with our DFT code for the band gap and the permittivities, and pydefect 0.10.1 for the correction", "known_error": "Seven anion vacancies' levels were 0.5 eV from measured ones on average."}, "notes": ["Charges from +2 to −2 were calculated, in a supercell of 48 atoms whose images lie 10.9 Å apart. There, at one mean-value k-point, away from Γ, VASP relaxed 13 defect structures with PBEsol, and then, with r²SCAN+rVV10, the best at each charge that the defect held. A relaxation stops, often at its first step in the second functional, once it is predicted to gain under 4 meV more in the first or 8 meV in the second, and that gain is counted. One that runs out of steps may have up to 50 meV left. The size correction (after Kumagai and Oba) uses a static permittivity of 9.1 to 9.3 by axis.", "Only the nearest neighbours are listed, so longer bonds may be left out.", "The remaining notes are on the crystal's structure and ground state.", "r²SCAN+rVV10 puts Cu's and Ag's filled d levels too high, so such a compound's gap is typically 0.6 to 1.1 eV too narrow, and can close."], "structure": {"cell": {"a": 5.864, "c": 11.463}, "sites": [["Ag", "2a", 0, 0, 0], ["Cd", "4d", 0, 0.5, 0.25], ["In", "2b", 0, 0, 0.5], ["S", "8i", 0.2444, 0.2444, 0.377]], "relaxed_in": "r²SCAN+rVV10", "starting_structure": "a calculated one from the Alexandria database"}, "values": {"host_band_gap_eV": 1.76, "stable_charges": [2, 0], "transition_levels": [{"charges": "+2/0", "above_valence_band_eV": 0.8, "below_conduction_band_eV": 0.96}]}, "ground_state": {"method": "r²SCAN+rVV10", "program": "our DFT code", "energy_above_hull_meV_per_atom": 5, "magnetic_order": "none"}, "notes_on_the_results": {"notes": ["VASP then ran HSE06 on five of the defect's structures and on the perfect cell, with the atoms held. Those are the states that were stable in r²SCAN or might become so, and the hybrid hasn't tested any other charge. The valence-band top is the perfect cell's highest level, moved by r²SCAN's step from its k-point to the true top, and the gap of 1.8 eV is HSE06's by our DFT code.", "As the Fermi level rises through the gap, the defect's charge goes from +2 to 0. (+2/0) lies 0.80 eV above the valence-band top and 0.96 eV below the conduction-band bottom. It takes more than one electron at once (negative U), and there the charge +1 lies 0.33 eV higher. No negative state was found to be stable in the gap (though the crossing (0/−1) lies only 0.49 eV inside the conduction band).", "Counting from the valence-band top, the study from r²SCAN+rVV10's energies, in the same gap, has (+2/0) at 0.54 eV.", "At a charge of +2, its nearest In (at first 2.47 Å away) moves about 0.7 Å outwards, its 2 nearest Cd (at first 2.53 Å away) move about 0.65 Å outwards, and its nearest Ag (at first 2.55 Å away) moves about 0.6 Å outwards. At a charge of 0, one Ag atom nearby moves 1.0 Å towards the site, and then has 3 S at 2.78 to 2.83 Å, 1 In at 2.88 Å and 2 Cd at 2.98 to 3.05 Å."]}, "run_times": {"this_property": ["Our DFT code, r²SCAN single point, 2 runs (8 atoms): 9 s (75 k-points) and 10 s (200 k-points) on 4 vCPUs (AMD EPYC).", "Our DFT code, r²SCAN single point with band energies, 3 runs (8 atoms): from 7 s (75 k-points, bands at 3 k-points) to 15 s (75 k-points, bands at 49 k-points) on 4 vCPUs (AMD EPYC), summing to 32 s.", "Our DFT code, HSE06 single point (8 atoms, 75 k-points): 25 s on 16 vCPUs (AMD EPYC).", "Our DFT code, r²SCAN DFPT Γ-point phonons, permittivity and Born charges with their ground state (8 atoms, 147 k-points, 8×8×8 k-mesh for the density and further k-points of its own for the field's response): 71 s on 16 vCPUs (AMD EPYC).", "pydefect, finite-size charge corrections, 21 runs: 2 to 4 s each on 4 vCPUs, summing to 49 s.", "Its runs, timed or not, include those on the perfect crystal, and the semilocal search for the defect's structures."]}}